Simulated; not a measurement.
{"formula": "LuZn", "space_group": "Pm-3m", "property": "plasma frequency and Fermi velocity", "method": {"name": "r²SCAN", "program": "The DFT code and BoltzTraP2 26.3.1", "known_error": "In our tests on 28 metals, its plasma frequencies missed the measured ones by 13% in the median and were mostly too high, most of all in the magnets Fe and FeSn, at 1.7 and 2.6 times the measured."}, "notes": ["BoltzTraP2 interpolated the bands from 182 irreducible k-points. The sums over the Fermi surface are at 300 K, without spin–orbit coupling. The plasma frequency is Drude's, unscreened. All electrons are taken to have one mean free path λ, which isn't calculated. Correlations that make electrons heavier are left out."], "values": {"plasma_frequency_eV": 5.12, "rms_fermi_velocity_1e5_m_per_s": 5.75, "resistivity_times_mean_free_path_1e-16_ohm_m2": 11.1}, "structure": {"cell": {"a": 3.46}, "sites": [["Lu", "1a", 0, 0, 0], ["Zn", "1b", 0.5, 0.5, 0.5]], "relaxed_in": "r²SCAN", "starting_structure": "a measured one from the Crystallography Open Database"}, "ground_state": {"method": "r²SCAN", "program": "dft", "energy_above_hull_meV_per_atom": 0, "magnetic_order": "none"}, "run_times": {"this_property": ["r²SCAN single point with band energies, 3 runs (2 atoms, 11×11×11 k-mesh): from 5 s (bands at 85 k-points) to 6 s (bands at 320 k-points) on 4 vCPUs (AMD EPYC), summing to 17 s.", "BoltzTraP2, band interpolation and Boltzmann transport, 2 runs (2 atoms, 3 bands): 6 s (85 irreducible k-points) and 6 s (182 irreducible k-points) on 4 vCPUs (AMD EPYC).", "Together these used 1.9 vCPU-minutes."]}}